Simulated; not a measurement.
{"formula": "InGa", "space_group": "Pmmn", "property": "orbital make-up of the electronic states", "method": {"name": "r²SCAN, with Löwdin's projections of the states", "program": "our DFT code", "known_error": "In our tests on 61 crystals, our DFT code and VASP agreed within 0.05 eV on a centre and 1 point on a share nine times in ten, but another choice of orbitals often changes a share by 10 to 60% of itself, and typically moves a centre by 0.1 eV, or by 0.3 for an early metal's d and 0.7 for a metal's p."}, "notes": ["Our DFT code projects the states on free atoms' orbitals, made orthogonal by Löwdin's method, and our own script averages over energy, so counts and shares are approximate.", "A shell's centre is the mean energy of the middle 80% of its filled states, over all its element's atoms, and its marks are the means around their 10% and 90% points. Its count includes its share of the bonds, so a formally empty shell has one too.", "Energies are from the Fermi level, and states are counted down to −17 eV. A shell may have gaps between its marks, so its centre is a mean and needn't be a level. Weight in a distant band can pull a mark far out, and the centre too.", "Densities of states are of both spins, and are converged to about 5%, except beside narrow peaks and in dips. Those at the Fermi level are averaged over about 0.1 eV, so beside a steep edge they take in its tail.", "The rest of the states lies in shells that aren't named, such as most elements' outer s, or in no orbital, as between the atoms.", "These states are calculated without spin–orbit coupling, which would split In 5p."], "caution": "The crystal's structure or ground state is in some doubt; see the notes after the results.", "values": {"filled_shells": {"In 5s": {"electrons_per_atom": 1.3, "centre_eV": -4.4, "lower_mark_eV": -8.5, "upper_mark_eV": -0.9}, "In 5p": {"electrons_per_atom": 1.6, "centre_eV": -3.83, "lower_mark_eV": -8.5, "upper_mark_eV": -0.6}, "Ga 4s": {"electrons_per_atom": 1.3, "centre_eV": -5.23, "lower_mark_eV": -9.7, "upper_mark_eV": -1.3}, "Ga 4p": {"electrons_per_atom": 1.8, "centre_eV": -3.99, "lower_mark_eV": -8.7, "upper_mark_eV": -0.6}}, "states_at_the_fermi_level_per_eV_per_atom": 0.4, "mean_states_per_eV_per_atom_in_ranges_from_the_fermi_level": {"−1.5 to 0 eV": 0.42, "−0.3 to 0 eV": 0.42, "0 to 0.3 eV": 0.38, "0 to 1.5 eV": 0.42}, "shares_at_the_fermi_level_percent": {"Ga 4p": 38, "In 5p": 31, "In 5s": 17, "Ga 4s": 12, "the rest": 2}, "states_at_the_fermi_level_per_eV_per_atom_of_its_element": {"In 5s": 0.13, "In 5p": 0.24, "Ga 4s": 0.097, "Ga 4p": 0.3}}, "structure": {"origin_choice": 2, "cell": {"a": 3.148, "b": 3.952, "c": 7.173}, "sites": [["In", "2a", 0.25, 0.25, 0.1536], ["Ga", "2a", 0.25, 0.25, 0.5898]], "relaxed_in": "r²SCAN", "starting_structure": "a calculated one from the Alexandria database"}, "ground_state": {"method": "r²SCAN", "program": "our DFT code", "energy_above_hull_meV_per_atom": 94, "magnetic_order": "none"}, "notes_on_the_results": {"notes": ["Within 1.5 eV of the Fermi level the density of states, per eV and atom and averaged over about 0.1 eV, is highest (0.45) at −0.90 eV. Within 1.5 eV of the Fermi level it is lowest (0.38) at +0.20 eV.", "The remaining notes are on the crystal's structure and ground state.", "Started from a learned potential's guess instead, DFT relaxes the crystal into another form, with space group P4/nmm and 22.16 Å³ per atom, which is 4 meV per atom lower.", "Another structure of this formula, one from Alexandria in space group P2_1/m, lies 33 meV per atom below the crystal."]}, "run_times": {"this_property": ["Our DFT code, r²SCAN single point with density of states (4 atoms, 495 k-points, 3,213-point k-mesh for the density of states): 23 s on 4 vCPUs (AMD EPYC)."]}}